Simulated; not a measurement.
{"formula": "Rb7NaBe2O6", "space_group": "P-1", "property": "electric field gradients and quadrupole couplings", "method": {"name": "r²SCAN", "program": "dft", "known_error": "In our tests on 74 crystals, 83 quadrupole couplings of various elements lay typically 10% from the measured ones, and within 25% four times in five, though small ones can be far off."}, "notes": ["The gradients are for atoms at rest. Vzz is the tensor's principal value of largest size. A coupling is the size of eQVzz/h, for the isotope's tabulated quadrupole moment Q (Stone, IAEA, INDC(NDS)-0833, 2021). A site's number counts its element's sites in the structure's order.", "The remaining notes are on the crystal's structure and ground state.", "The gap in r²SCAN is typically 20 to 30% too narrow, by our tests."], "caution": "Some of these results are doubtful; see the notes after them.", "values": {"sites": {"Rb1": {"Vzz_1e21_V_per_m2": -7.07, "asymmetry": 0.55, "isotope": "87Rb", "quadrupole_coupling_size_MHz": 22.8, "highest_NQR_line_MHz": 12.0}, "Rb2": {"Vzz_1e21_V_per_m2": -6.82, "asymmetry": 0.72, "isotope": "87Rb", "quadrupole_coupling_size_MHz": 22.0, "highest_NQR_line_MHz": 11.9}, "Rb3": {"Vzz_1e21_V_per_m2": -8.28, "asymmetry": 0.36, "isotope": "87Rb", "quadrupole_coupling_size_MHz": 26.7, "highest_NQR_line_MHz": 13.7}, "Rb4": {"Vzz_1e21_V_per_m2": 9.09, "asymmetry": 0.87, "isotope": "87Rb", "quadrupole_coupling_size_MHz": 29.4, "highest_NQR_line_MHz": 16.4}, "Rb5": {"Vzz_1e21_V_per_m2": -8.22, "asymmetry": 0.82, "isotope": "87Rb", "quadrupole_coupling_size_MHz": 26.5, "highest_NQR_line_MHz": 14.7}, "Rb6": {"Vzz_1e21_V_per_m2": -11.3, "asymmetry": 0.52, "isotope": "87Rb", "quadrupole_coupling_size_MHz": 36.4, "highest_NQR_line_MHz": 19.0}, "Rb7": {"Vzz_1e21_V_per_m2": -8.63, "asymmetry": 0.53, "isotope": "87Rb", "quadrupole_coupling_size_MHz": 27.9, "highest_NQR_line_MHz": 14.6}, "Na": {"Vzz_1e21_V_per_m2": -1.66, "asymmetry": 0.89, "Vzz_axis": "at 33° to its shortest bond (to O)", "isotope": "23Na", "quadrupole_coupling_size_MHz": 4.17, "highest_NQR_line_MHz": 2.35}, "Be1": {"Vzz_1e21_V_per_m2": 1.25, "asymmetry": 0.04, "isotope": "9Be", "quadrupole_coupling_size_MHz": 1.59, "highest_NQR_line_MHz": 0.797}, "Be2": {"Vzz_1e21_V_per_m2": 1.25, "asymmetry": 0.03, "isotope": "9Be", "quadrupole_coupling_size_MHz": 1.6, "highest_NQR_line_MHz": 0.799}, "O1": {"Vzz_1e21_V_per_m2": -2.95, "asymmetry": 0.49, "isotope": "17O", "quadrupole_coupling_size_MHz": 1.82, "highest_NQR_line_MHz": 0.525}, "O2": {"Vzz_1e21_V_per_m2": -2.25, "asymmetry": 0.37, "isotope": "17O", "quadrupole_coupling_size_MHz": 1.39, "highest_NQR_line_MHz": 0.407}, "O3": {"Vzz_1e21_V_per_m2": -2.84, "asymmetry": 0.48, "isotope": "17O", "quadrupole_coupling_size_MHz": 1.76, "highest_NQR_line_MHz": 0.506}, "O4": {"Vzz_1e21_V_per_m2": -3.94, "asymmetry": 0.49, "isotope": "17O", "quadrupole_coupling_size_MHz": 2.44, "highest_NQR_line_MHz": 0.701}, "O5": {"Vzz_1e21_V_per_m2": -3.45, "asymmetry": 0.06, "isotope": "17O", "quadrupole_coupling_size_MHz": 2.14, "highest_NQR_line_MHz": 0.641}, "O6": {"Vzz_1e21_V_per_m2": -4.12, "asymmetry": 0.24, "isotope": "17O", "quadrupole_coupling_size_MHz": 2.55, "highest_NQR_line_MHz": 0.757}}}, "structure": {"cell": {"a": 7.004, "b": 9.05, "c": 10.726, "alpha": 105.42, "beta": 93.79, "gamma": 108.45}, "sites": [["Rb", "2i", 0.0345, 0.3938, 0.331], ["Rb", "2i", 0.0271, 0.0172, 0.318], ["Rb", "2i", 0.0744, 0.8383, 0.0119], ["Rb", "2i", 0.3204, 0.5668, 0.1005], ["Rb", "2i", 0.4582, 0.9804, 0.8165], ["Rb", "2i", 0.4393, 0.1589, 0.5827], ["Rb", "2i", 0.451, 0.6193, 0.6378], ["Na", "2i", 0.1823, 0.381, 0.7903], ["Be", "2i", 0.0911, 0.7535, 0.4354], ["Be", "2i", 0.3956, 0.2482, 0.0588], ["O", "2i", 0.162, 0.7426, 0.2971], ["O", "2i", 0.1456, 0.3095, 0.5603], ["O", "2i", 0.2493, 0.8197, 0.5658], ["O", "2i", 0.2483, 0.1887, 0.1545], ["O", "2i", 0.304, 0.2388, 0.9162], ["O", "2i", 0.3647, 0.6805, 0.8908]], "relaxed_in": "r²SCAN", "starting_structure": "a guess, made by putting other elements into another crystal's structure, and relaxing or resizing it with learned potentials"}, "ground_state": {"method": "r²SCAN", "program": "dft", "energy_above_hull_meV_per_atom": 4, "magnetic_order": "none"}, "notes_on_the_results": {"notes": ["Where the asymmetry is near 1, Vzz's sign and axis say little."]}, "run_times": {"this_property": ["r²SCAN single point with electric field gradients (32 atoms, 72 k-points): 21 s on 16 vCPUs (Intel Xeon)."]}}